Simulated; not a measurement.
{"formula": "FePtSnO6", "space_group": "P4_2nm", "property": "orbital make-up of the electronic states", "method": {"name": "r²SCAN+U (U = 2.5 eV on Fe), with Löwdin's projections of the states", "program": "our DFT code", "known_error": "In our tests on eleven compounds of Cr to Ni, VASP's U, which acts on other orbitals than our DFT code's, gave the d states 1 to 9 points more of the valence edge, in one made the lowest empty state another band's, and moved the d states' centre up by up to 0.4 eV and the anion's p down by up to 0.6 in the five where those were compared, while another choice of orbitals often changes a share by 10 to 60% of itself."}, "notes": ["Our DFT code projects the states on free atoms' orbitals, made orthogonal by Löwdin's method, and our own script averages over energy, so counts and shares are approximate.", "A shell's centre is the mean energy of the middle 80% of its filled states, over all its element's atoms, and its marks are the means around their 10% and 90% points. Its count includes its share of the bonds, so a formally empty shell has one too.", "What a shell has below the lowest energy that is counted, as in the 2s bands of N, O and F, is left out, so its count can be short.", "Energies are from the Fermi level, and states are counted down to −12 eV, or −17 for Sn 5s. A shell may have gaps between its marks, so its centre is a mean and needn't be a level. Weight in a distant band can pull a mark far out, and the centre too.", "The U lowers the filled states of the shell that it acts on and raises the empty ones, so these figures depend on its size.", "Densities of states are of both spins, and are converged to about 5%, except beside narrow peaks and in dips. Those at the Fermi level are averaged over about 0.1 eV, so beside a steep edge they take in its tail.", "The rest of the states lies in shells that aren't named, such as most elements' outer s, or in no orbital, as between the atoms. Most metals' empty p shells aren't projected on, so their neighbours' counts and shares take in part of that weight.", "These states are calculated without spin–orbit coupling, which would split Pt 5d and Sn 5p.", "The remaining notes are on the crystal's structure and ground state.", "r²SCAN+U can choose the wrong magnetic order, or give one to a crystal that really has none."], "caution": "The crystal's structure or ground state is in some doubt; see the notes after the results.", "structure": {"cell": {"a": 4.619, "c": 9.461}, "sites": [["Fe", "2a", 0, 0, 0], ["Pt", "2a", 0, 0, 0.3321], ["Sn", "2a", 0, 0, 0.6647], ["O", "4c", 0.188, 0.188, 0.1663], ["O", "4c", 0.1951, 0.1951, 0.4926], ["O", "4c", 0.2017, 0.2017, 0.8344]], "relaxed_in": "r²SCAN+U (U = 2.5 eV on Fe)", "starting_structure": "a calculated one from the Alexandria database"}, "values": {"filled_shells": {"Fe 3d": {"electrons_per_atom": 5.6, "centre_eV": -5.99, "lower_mark_eV": -7.6, "upper_mark_eV": -2.1}, "Pt 5d": {"electrons_per_atom": 7.3, "centre_eV": -4.37, "lower_mark_eV": -7.2, "upper_mark_eV": -0.6}, "Sn 5s": {"electrons_per_atom": 0.6, "centre_eV": -6.98, "lower_mark_eV": -8.4, "upper_mark_eV": -3.0}, "Sn 5p": {"electrons_per_atom": 0.8, "centre_eV": -4.68, "lower_mark_eV": -7.2, "upper_mark_eV": -1.7}, "O 2p": {"electrons_per_atom": 5.0, "centre_eV": -3.31, "lower_mark_eV": -6.8, "upper_mark_eV": -0.9}}, "states_at_the_fermi_level_per_eV_per_atom": 0.24, "mean_states_per_eV_per_atom_in_ranges_from_the_fermi_level": {"−1.5 to 0 eV": 0.62, "−0.3 to 0 eV": 0.4, "0 to 0.3 eV": 0.3, "0 to 1.5 eV": 0.074}, "shares_at_the_fermi_level_percent": {"O 2p": 61, "Pt 5d": 33, "Fe 3d": 3, "Sn 5p": 1, "the rest": 2}, "states_at_the_fermi_level_per_eV_per_atom_of_its_element": {"Fe 3d": 0.069, "Pt 5d": 0.7, "Sn 5s": 0.004, "Sn 5p": 0.019, "O 2p": 0.22}}, "ground_state": {"method": "r²SCAN+U", "program": "our DFT code", "energy_above_hull_meV_per_atom": 54, "magnetic_order": "antiferromagnetic"}, "notes_on_the_results": {"notes": ["Within 1.5 eV of the Fermi level the density of states, per eV and atom and averaged over about 0.1 eV, is highest (0.99) at −1.40 eV. Within 1.5 eV of the Fermi level it is lowest (0.000) at +1.20 eV.", "The remaining notes are on the crystal's structure and ground state.", "The electrons with a U may settle in several states, and this is the lowest that a search found in this cell.", "The crystal comes out as a metal with its U, which suits insulators: a U favours moments, and an order of charges or orbitals that would open a gap can be missed."]}, "run_times": {"this_property": ["Our DFT code, r²SCAN+U single point with density of states (36 atoms, 6×6×6 k-mesh, 11×11×11 k-mesh for the density of states, spin-polarised): 4.9 min on 16 vCPUs (AMD EPYC)."]}}